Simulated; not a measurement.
{"formula": "Mn2Mo3O8", "space_group": "P6_3mc", "property": "relaxed structure and ground state", "method": {"name": "B3LYP", "program": "dft", "in_general": "The crystal is relaxed with density functional theory in a plane-wave PAW code, using B3LYP, a hybrid functional that was fitted to molecules, with a fifth of exact exchange, with spin. DFT starts from a learned potential's guess (PET-MAD or PET-OMat) where that lies near the starting structure, and from the starting structure too where the guess goes far. A few collinear magnetic orders are tried wherever a moment survives, and the relaxation keeps the starting symmetry unless such an order lowers it. All this is at 0 K, for perfectly ordered crystals, without zero-point energy, spin–orbit coupling, a Hubbard U or long-range dispersion forces. Here r²SCAN relaxes each crystal first and searches its magnetic orders. B3LYP then relaxes it again on a coarser k-mesh, and its energy is corrected to the usual mesh by the change that r²SCAN shows between the two. In HSE06, where we tested it, that leaves an error of about 2 meV per atom in an insulator, and up to 20 in a metal. Where both functionals give a crystal no moments and a gap of over 0.15 eV, and r²SCAN shows that the coarser mesh displaces its structure, that is corrected in the same way."}, "caution": "Some of these results are doubtful; see the notes after them.", "structure": {"cell": {"a": 5.83, "c": 10.371}, "sites": [["Mn", "2b", "1/3", "2/3", 0], ["Mn", "2b", "1/3", "2/3", 0.4369], ["Mo", "6c", 0.1451, 0.8549, 0.7011], ["O", "2a", 0, 0, 0.0649], ["O", "2b", "1/3", "2/3", 0.8025], ["O", "6c", 0.164, 0.836, 0.3135], ["O", "6c", 0.4875, 0.5125, 0.592]], "relaxed_in": "B3LYP", "starting_structure": "a measured one from the Crystallography Open Database", "before_relaxation": {"space_group": "P6_3mc", "cell": {"a": 5.8, "c": 10.242}, "sites": [["Mn", "2b", "1/3", "2/3", 0], ["Mn", "2b", "1/3", "2/3", 0.4382], ["Mo", "6c", 0.1459, 0.8541, 0.702], ["O", "2a", 0, 0, 0.0642], ["O", "2b", "1/3", "2/3", 0.8036], ["O", "6c", 0.1646, 0.8354, 0.3166], ["O", "6c", 0.4874, 0.5126, 0.5918]]}}, "values": {"volume_Å3_per_atom": 11.74, "density_g_per_cm3": 5.72, "formation_energy_eV_per_atom": -2.14, "band_gap_eV": 2.87, "least_direct_gap_eV": 2.93, "magnetic_order": "ferrimagnetic", "net_spin_moment_μB_per_formula_unit": 0.0, "largest_atomic_spin_moment_μB": 4.19}, "measured": ["Measured at an unlisted temperature: a = 5.800 Å and c = 10.242 Å (Abe et al., Journal of Solid State Chemistry, 2009; COD 1563739). The relaxed volume is 2.3% larger. In the measured cell, the relaxed fractional coordinates put every atom within 0.03 Å of its measured place."], "notes_on_the_results": {"notes": ["Relaxed Mn₂Mo₃O₈: space group P6_3mc, 26 atoms in the primitive cell, 11.74 Å³ per atom, 5.72 g/cm³", "Neighbours: Mn1 has 4 O at 2.05 Å [MnO₄ tetrahedron, angles 100 to 118°]. Mn2 has 6 O (3 at 2.14 and 3 at 2.24 Å) [MnO₆ octahedron, angles 74 to 99°]. Mo has 6 O at 1.95 to 2.17 Å and 2 Mo at 2.54 Å [MoO₆ octahedron, uneven bonds, angles 78 to 100°]. O1 has 3 Mo at 2.04 Å. O2 has 1 Mn at 2.05 Å and 3 Mo at 2.17 Å. O3 has 2 Mo at 1.95 Å and 1 Mn at 2.14 Å. O4 has 2 Mn at 2.05 and 2.24 Å and 2 Mo at 2.09 Å. The shortest Mn–Mo distance is 3.34 Å and Mn–Mn 3.43 Å.", "DFT ends in this structure from the starting structure. From a learned potential's guess it ends in another form, which isn't clearly lower. The other start was tried in r²SCAN alone.", "Formation energy: −2.140 eV per atom, from antiferromagnetic δ-Mn (space group Im-3m, not its usual form), bcc Mo (space group Im-3m) and O₂ molecules.", "Magnetism: ferrimagnetic, with no net moment. Spins are opposed in all of the Mn1–Mn2 pairs at 3.43 Å and in all at 4.53 Å. The moments within atomic spheres, whose radii are about 0.4 of each atom's shortest bond and so grow with it, are Mn1 4.04, Mn2 −4.19, O2 0.03 μB. r²SCAN searched the magnetic orders from ten collinear starts, and its best with opposed spins was then relaxed in B3LYP, as were parallel spins. In B3LYP it lies 21 meV per Mn below them. In r²SCAN itself, the best order with opposed spins lies 19.7 meV per Mn below parallel spins.", "r²SCAN had relaxed the crystal to 11.39 Å³ per atom.", "Band gap (B3LYP): 2.87 eV, from the top of the valence bands at M in the spin of the negative moments to the bottom of the conduction bands at M in the other. The least direct gap within one spin is 2.93 eV, at M. On this structure r²SCAN's gap is 1.34 eV, and its least direct gap within one spin is 1.39 eV."]}, "run_times": {"this_calculation": ["r²SCAN single point, 25 runs (26 atoms, spin-polarised): from 12 s (32 k-points, light settings) to 31 s (48 k-points) on 4 vCPUs (AMD EPYC), summing to 8.2 min.", "r²SCAN single point, 36 runs (spin-polarised): from 9 s (26 atoms, 75 k-points, light settings) to 58 s (52 atoms, 54 k-points, light settings) on 16 vCPUs, summing to 16 min.", "r²SCAN relaxation, 11 runs (spin-polarised): from 14 s (26 atoms, 75 k-points, 7 steps) to 1.9 min (52 atoms, 45 k-points, 13 steps) on 16 vCPUs, summing to 9.2 min.", "B3LYP single point, 3 runs (26 atoms, 32 k-points, spin-polarised): 65 to 97 s each on 16 vCPUs (AMD EPYC), summing to 3.8 min.", "PBEsol+U single point, 2 runs (26 atoms, 18 k-points, spin-polarised): 12 s each on 4 vCPUs (AMD EPYC).", "B3LYP single point, 2 runs (26 atoms, 32 k-points, spin-polarised): 1.7 to 2.1 min each on 16 vCPUs (AMD EPYC).", "B3LYP relaxation, 2 runs (26 atoms, 32 k-points, spin-polarised, 8 steps): 4.4 to 4.5 min each on 16 vCPUs (AMD EPYC).", "r²SCAN single point with band energies, 2 runs (26 atoms, 196 k-points, spin-polarised): 34 s (bands at 40 k-points) and 37 s (bands at 17 k-points) on 16 vCPUs (AMD EPYC).", "Together these used 12 vCPU-hours."]}}